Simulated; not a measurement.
{"kind": "the pinning of a ferroelectric domain wall by a point defect", "material": "HfO₂", "phase": "the polar orthorhombic phase (Pca2₁), with its long axis a, its polar and spacer layers of oxygen stacked along b, and its polar axis c. Its non-polar parent is taken as the cubic fluorite", "condition": "on its own relaxed lattice", "wall": "180° wall on (100), with the tetragonal pattern kept and the polar layers in register", "domains": "B is A under the operation (−a,b,−c) about a cation's site of the cubic fluorite. The tetragonal pattern is the oxygen columns' alternating shift along a.", "route": "As the wall moves, each oxygen stays within its own tetrahedron of cations.", "defect": "Ta in place of Hf, with a charge of +1", "site": "at (0, 0, 0) of the non-polar parent's cell", "method": "Plane-wave PAW DFT at 0 K, with no applied field and no zero-point energy, in our DFT code, whose builds are named with the runs below. The main method is r²SCAN+rVV10, on whose forces the structures were relaxed. The periodic cell has 192 sites and two walls, and is 42 Å long. Its vectors are held at the clean cell's, midway through a step. The defect repeats every 7.1 Å along the wall, one to 51 Å², and every energy is for that area. A uniform background balances its charge, with no correction. Its images make a charged sheet, whose field can attract a wall that is more polarisable than a domain. One wall was put at 6 places, 2.6 Å apart. At each, the defect began on its own site, wherever the switching had carried that, and its diffusion wasn't searched. Deep in a domain the defect lies 11.8 Å or more from either wall. Each time DFT relaxed it, the learned potential PET-MAD then relaxed 11 shaken copies, and DFT tried the lowest other forms that it found, and those from the wall's other places, if any. PET-MAD also relaxed up to 8 starts each time with one nearby oxygen moved by about 1 Å. DFT tried up to three low forms from those, and any like forms from the other places, short of a hop, which lowered none of the structures. A wall's stated distance leaves out any slide or lean of under a fifth of a step. At its lowest place, the host's moves and any empty site count from a clean cell whose wall lies only about there, which can shift them by 0.1 Å or more. A climbing elastic band joins each place to the next. It began on the clean wall's path, and on another too where PET-MAD found a lower one from other orders of the moving rows. The values in r²SCAN, PBEsol, LDA and HSE06 are single points on the main method's structures, stretched to each one's own lattice, which tend to agree better than separate relaxations would. Our DFT code's energies are on a shifted 2×2×1 k-mesh, at a cutoff of 540 eV (510 in HSE06). Its search for lower electronic states was on for each of those points, which were closed shells, without spin.", "numerical_checks": "For 55 cases in AlN, GaN and ZnO, a cell of 1.5 or 2 times the area, with longer columns, changed 54 bindings by 0.012 eV on average (7% of their mean size, and 0.15 eV at most, though some under 0.04 eV rose by half or more), and one by 0.22 eV, or 46% (GaN's N vacancy with a charge of +3, which took another form in the wider cell). But the barrier through the defect, less the clean wall's, fell in 46 of the 47 that have one, on average by about 100% of its mean size, and in nine enough to change its sign. For three defects in PbTiO₃, at 2.25 times the area, those two changes were 27% and 87%. For six at HfO₂'s Pbca wall, at twice the area, they were 7% and 104%, and for a charged vacancy the second changed sign. At another of HfO₂'s (010) walls three bindings fell by 8 to 38%, most for a charged vacancy that had held the wall partway through a step. So barriers, and such bindings, hold only for the cell that is named. Other walls of fluorites, and the niobates, hadn't been compared so. In 16 cases VASP's bindings on the same structures differed by 4% on average. Three times as many shaken copies changed none of 15 defects in AlN, HfO₂ and PbTiO₃ by over 1 meV, but shakes can miss a lower form altogether. Only fluorites can have had such starts, and the method says if they did. ", "series": ["The 180° wall on (100), with the tetragonal pattern kept and the polar layers in register, moving so that each oxygen stays within its own tetrahedron of cations, in HfO₂, on its own relaxed lattice, with a defect at (0, 0, 0) of the non-polar parent's cell, in a supercell of 192 sites, changing the defect", "The 180° wall on (100), with the tetragonal pattern kept and the polar layers in register, moving so that each oxygen stays within its own tetrahedron of cations, with Ta in place of a cation, with a charge of +1, at (0, 0, 0) of the non-polar parent's cell, in a supercell of 192 sites, changing the crystal"], "lab_check": "No measured wall energy, barrier or binding energy was found for HfO₂ or ZrO₂, so these values are unchecked. Of the first twelve 180° walls calculated in Hf₀.₅Zr₀.₅O₂, the main method's lowest is the one that is locally Pbca, which is the one that has been imaged (PMC8814215). That is a weak test, since earlier calculations agree. A preprint's line scans find more La at two of HfO₂'s walls than in the domains (arXiv:2603.15041), and our mark, set beforehand, was that La paired with a vacancy binds by over 0.05 eV at more than half of the walls. It does so at four of the six that were calculated, one of them by only 0.07 eV, and the other two give no binding, since the vacancy hops. That too is weak, as it tests only a sign, and our rule for telling a hop was settled after those runs.", "doubts": ["A free wall's step shifts one domain by 0.7 Å against the other. The fixed cell hinders that, which favours places midway through a step.", "Some of these results are doubtful; see the notes after them."], "frame": "The wall lies in the xy plane, with the domain A above it and B below, and a step moves it upwards, so that B grows. From the non-polar parent, A's cations are shifted against its anions towards +x, and B's towards −x, and at a 90° wall both towards +z as well. A row is a line of atoms along x.", "meanings": "The binding energy is how far the lowest of the wall's places lies below the defect deep in the domain that it prefers. It's about zero or negative for a defect that repels the wall. The highest climb is the largest rise from any place to a later one as the wall passes, where steps beyond those calculated are taken to have the clean barrier.", "binding_energy_eV": {"r²SCAN+rVV10": 0.061, "r²SCAN": 0.066, "PBEsol": 0.061, "LDA": 0.052, "HSE06": 0.069}, "energy_deep_in_B_less_that_deep_in_A_eV": {"r²SCAN+rVV10": -0.004, "r²SCAN": -0.004, "PBEsol": -0.003, "LDA": -0.003, "HSE06": -0.005}, "clean_wall's_barrier_eV": {"r²SCAN+rVV10": 0.308, "r²SCAN": 0.321, "PBEsol": 0.321, "LDA": 0.316, "HSE06": 0.337}, "barrier_of_the_step_through_the_defect_upwards_and_downwards_eV": {"r²SCAN+rVV10": [0.548, 0.55], "r²SCAN": [0.58, 0.581], "PBEsol": [0.539, 0.54], "LDA": [0.51, 0.511], "HSE06": [0.603, 0.603]}, "highest_climb_to_pass_the_defect_upwards_and_downwards_eV": {"r²SCAN+rVV10": [0.548, 0.55], "r²SCAN": [0.58, 0.581], "PBEsol": [0.539, 0.54], "LDA": [0.51, 0.511], "HSE06": [0.603, 0.603]}, "agreement": "The methods agree on the sign of the defect's binding energy to the wall, and span 25% of the largest value. The methods agree on the sign of the barrier of the step through the defect, as the mean of its two directions, less the clean wall's, and span 27% of the largest value. The methods agree on the sign of the highest climb to pass the defect, in the harder direction, less the clean wall's barrier, and span 27% of the largest value.", "as_the_wall_passes": {"states": ["defect deep in A", "wall 6.6 Å below the defect", "top of band 1", "wall 3.9 Å below the defect", "top of band 2", "wall 1.3 Å below the defect", "top of band 3", "wall 1.3 Å above the defect", "top of band 4", "wall 3.9 Å above the defect", "top of band 5", "wall 6.5 Å above the defect", "defect deep in B"], "energies_eV": {"r²SCAN+rVV10": [0.0, 0.007, 0.292, 0.025, 0.259, -0.063, 0.485, -0.065, 0.259, 0.028, 0.291, 0.004, -0.004], "r²SCAN": [0.0, 0.005, 0.304, 0.022, 0.267, -0.07, 0.511, -0.071, 0.266, 0.024, 0.303, 0.003, -0.004], "PBEsol": [0.0, 0.007, 0.305, 0.023, 0.274, -0.064, 0.476, -0.064, 0.273, 0.027, 0.305, 0.005, -0.003], "LDA": [0.0, 0.009, 0.302, 0.028, 0.277, -0.054, 0.456, -0.055, 0.277, 0.033, 0.302, 0.007, -0.003], "HSE06": [0.0, 0.005, 0.318, 0.019, 0.275, -0.074, 0.529, -0.074, 0.274, 0.021, 0.316, 0.002, -0.005]}}, "in_r²SCAN+rVV10": {"clean_wall_energy_mJ_per_m2": 276, "single_domain": {"lattice_Å": {"a": 5.231, "b": 5.018, "c": 5.043}, "change_of_polarisation_as_the_wall_passes_by_Berry_phases_µC_per_cm2": 108.0}, "deep_in_A": {"Ta in place of Hf": {"distances_to_the_nearest_counter_ions_Å": [1.92, 2.04, 2.05, 2.05, 2.06, 2.16, 2.19, 3.3], "Bader_charge": 3.04}, "furthest_move_of_a_host_atom": "O, by 0.11 Å"}, "deep_in_B": {"Ta in place of Hf": {"distances_to_the_nearest_counter_ions_Å": [1.92, 2.04, 2.05, 2.05, 2.06, 2.15, 2.19, 3.3], "Bader_charge": 3.05}, "furthest_move_of_a_host_atom": "O, by 0.11 Å"}, "at_the_lowest_of_the_wall's_places": {"Ta in place of Hf": {"distances_to_the_nearest_counter_ions_Å": [1.92, 2.0, 2.01, 2.06, 2.08, 2.17, 2.18, 3.06], "Bader_charge": 3.04}, "furthest_move_of_a_host_atom": "O, by 0.12 Å"}}, "from_the_last_filled_level_to_the_first_empty_one_on_the_k-mesh_deep_in_A_deep_in_B_and_at_the_lowest_place_eV": {"about": "The charged sheet bends the bands across this cell, which can narrow these by 1 eV or more, and in a squat cell its images can widen them. So they're neither the crystal's gap nor a lone defect's level.", "r²SCAN+rVV10": [3.57, 3.55, 3.42], "HSE06": [4.62, 4.6, 4.47], "with_the_walls_and_no_defect": {"r²SCAN+rVV10": 4.85, "HSE06": 6.02}}, "structure_in_r²SCAN+rVV10": {"about": "The atoms within 3.9 Å of the defect at the lowest of the wall's places, in Å from it.", "atoms": ["Ta 0.000 0.000 0.000", "O -1.055 -1.315 0.909", "O 1.599 -1.074 -0.551", "O -1.221 1.293 -0.947", "O 1.375 0.802 1.304", "O -0.708 -1.001 -1.679", "O 1.244 1.296 -1.219", "O -1.052 1.086 1.569", "O 1.530 -1.737 1.995", "Hf 2.504 -0.050 -2.297", "Hf 2.500 2.291 0.327", "Hf -2.536 -0.057 -2.285", "Hf -2.138 -0.338 2.661", "Hf -2.553 2.322 0.370", "Hf 0.004 2.325 -2.624", "O -3.353 -1.108 -0.604", "Hf 0.350 1.985 2.974", "Hf 2.490 -2.696 0.370", "Hf -2.543 -2.727 0.327", "Hf 0.005 -2.714 -2.617"]}, "notes_on_the_results": {"doubts": ["The clean barrier in this cell is 12% below that of the same wall in its narrowest cell, for equal areas."]}, "run_times": ["r²SCAN+rVV10 relaxation of the unit cell in our DFT code, with starts or steps proposed by the learned potential PET-MAD, and its Berry phases (12 atoms): 73 s on 8 vCPUs (AMD EPYC).", "r²SCAN+rVV10 relaxations and elastic bands of a clean wall in our DFT code, with starts or steps proposed by the learned potential PET-MAD (96 atoms): 3,454 s on 8 vCPUs (AMD EPYC).", "r²SCAN+rVV10 single points in our DFT code, with a search for lower electronic states (96 atoms): 697 s on 8 vCPUs (AMD EPYC).", "r²SCAN+rVV10 relaxations and elastic bands of the clean wall in the defect's cell, in our DFT code, with starts or steps proposed by the learned potential PET-MAD (192 atoms): 2,606 s on 32 vCPUs (AMD EPYC).", "r²SCAN+rVV10 relaxations of the defect with the wall at one place, in our DFT code, with starts or steps proposed by the learned potential PET-MAD, 8 runs (192 atoms): 318 to 679 s each on 16 vCPUs (AMD EPYC, Intel Xeon).", "r²SCAN+rVV10 relaxations in our DFT code, where the defect's forms at the wall's places differed, from each other's: 9 s on 16 vCPUs (AMD EPYC).", "a search by the learned potential PET-MAD for forms of the defect with one anion moved far, and r²SCAN+rVV10 relaxations in our DFT code of any low ones, 8 runs: 101 to 175 s each on 16 vCPUs (AMD EPYC, Intel Xeon).", "r²SCAN+rVV10 elastic bands of one step of the wall, in our DFT code, with starts or steps proposed by the learned potential PET-MAD, 5 runs (192 atoms): 1,622 to 4,312 s each on 16 vCPUs (AMD EPYC, Intel Xeon).", "r²SCAN+rVV10 single points in our DFT code, with a search for lower electronic states, 2 runs (192 atoms): 1,169 to 4,159 s each on 16 vCPUs (AMD EPYC).", "r²SCAN relaxation of the unit cell in our DFT code, with starts or steps proposed by the learned potential PET-MAD, and its Berry phases (12 atoms): 61 s on 8 vCPUs (AMD EPYC).", "r²SCAN single points in our DFT code, with a search for lower electronic states, 2 runs (192 atoms): 1,146 to 3,418 s each on 16 vCPUs (AMD EPYC).", "PBEsol relaxation of the unit cell in our DFT code, with starts or steps proposed by the learned potential PET-MAD, and its Berry phases (12 atoms): 63 s on 8 vCPUs (AMD EPYC).", "PBEsol single points in our DFT code, with a search for lower electronic states, 2 runs (192 atoms): 296 to 691 s each on 16 vCPUs (AMD EPYC).", "LDA relaxation of the unit cell in our DFT code, with starts or steps proposed by the learned potential PET-MAD, and its Berry phases (12 atoms): 55 s on 8 vCPUs (AMD EPYC).", "LDA single points in our DFT code, with a search for lower electronic states, 2 runs (192 atoms): 282 to 1,043 s each on 16 vCPUs (AMD EPYC, Intel Xeon).", "HSE06 relaxation of the unit cell in our DFT code, with starts or steps proposed by the learned potential PET-MAD (12 atoms): 63 s on 8 vCPUs (AMD EPYC).", "HSE06 single points in our DFT code, with a search for lower electronic states, 2 runs (192 atoms): 195 to 359 s each on one H100."]}